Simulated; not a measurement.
{"what": "the F 1s, W 4f, Al 2p and O 1s XPS lines at a defect", "defect": "F in place of O", "place": "1.8 Å from the electrode's outer plane at interface 1", "stack": "amorphous Al₂O₃ between W(110) electrodes with 6.2 more O per nm²", "series": ["XPS lines: Impurities in place of O at interface 1, in a stack of amorphous Al₂O₃ between W(110) electrodes with 6.2 more O per nm², by the element", "XPS lines: F in place of O at the interface, for amorphous Al₂O₃ between electrodes, by the electrode"], "model": "The clean cell has 259 atoms and an area of 114 Å², with sides of 10.4 and 11.0 Å. It repeats the electrode and the oxide with no vacuum, so it's a shorted capacitor with two interfaces, whose outer planes of metal are 19.1 Å apart. The electrode is 5 atomic planes of bcc W(110). It has r²SCAN's lattice. The oxide has 7 O atoms beyond its formula for each interface. So thin a glass lies partly in layers along the electrodes. The learned potential PET-MAD melted the oxide and cooled it over 19 ps to its bulk's density, with springs that kept the electrode whole and the layers from mixing. r²SCAN took the lowest of 3 such stacks, tried 14 local disturbances on it (none of the last round lowered it by over 0.06 eV), and relaxed its atoms and period. It is one model, and a real interface has many structures. A barrier comes from a straight line through the oxide's inner potentials, extended towards the metal, though in a glass they can bend. ", "method": "XPS binding energies by ΔSCF in VASP 6.6.1, with plane waves to 420 eV and PAW potentials, in the meta-GGA r²SCAN, the meta-GGA LAK and the GGA PBEsol, each self-consistent. A binding energy is the total energy with one core electron taken from one atom, less the ground state's, with the atoms held. The valence electrons relax about the hole. The hole is spherical and has no spin, and the other core electrons are frozen, so there are no multiplets, spin–orbit splittings, satellites or widths. The structures were relaxed beforehand in our DFT code's r²SCAN. The runs have the one k-point (¼, ¼, 0), 0.2 eV of Gaussian smearing and no spin. The electron goes to the Fermi level, so the cell stays neutral. The hole's periodic images are removed by this study's own model of a Gaussian charge between grounded plates, with the oxide's calculated optical permittivity. The metal's electrons screen the hole, partly on its own atom, whose gain is counted in the bands within about 1 eV of the Fermi level. Holes are made only in the metal and within about 5.5 Å of it, since in so small a cell a further one and its images can pull the oxide's conduction band down to the Fermi level. The defect has the lowest form that a search found near its site, from starts that were built by rule or proposed by learned potentials. It's named as it was built, and its bonds show what it became. Only a few of the added and near atoms have a hole. Most near ones were picked for a bond to an added atom or for the largest change of their potential in our DFT code, so they aren't typical. The Fermi level sets its charge. Its own images are removed by that model too, with the static permittivity and a charge that is fitted to the far atoms' levels. The PAW files are Al_GW, F, O and W_sv_GW. Where mixing didn't settle, a run went on by direct minimisation, and any error from FEXCP is that first try's.", "known_errors": "Against measurements, this study's HSE06 values (r²SCAN's at metals) were off on average by 0.32 eV (28.4%) in 55 shifts of atoms at interfaces or defects (with the right sign in 50 of the 51 of 0.3 eV or more), 0.33 eV (12.1%) in 16 shifts between layers (with the right sign in 16 of the 16 of 0.3 eV or more) and 0.42 eV (42% of a typical shift of 1 eV) in 38 lines counted from another element's or from a metal's Fermi level. Our marks are 25% with nine right signs in ten for each of the first two groups, and 0.5 eV for the third. By those, the first misses. Without GeO₂'s values, whose miss led us to change Ge's PAW file, the first group was 0.29 eV (26.6%) off, and the first misses. 49 more measured values have no calculated one. A measured peak's assignment to a bonding is itself often inferred, and some were measured on another shell, as Ga's and Ge's 3d. Of the shifts in the first two groups, W's 3 were 0.08 eV (22%) off, too small; O's 12 were 0.50 eV (32.1%) off. As a test of the frozen core, HSE06's shifts between gas molecules were set against all-electron ΔSCF in PySCF: F 1s was, on average over 9 shifts, 0.05 eV (3%) off, mostly too large; W 4f was, in one shift, 0.20 eV (5%) too large; Al 2p was, on average over 2 shifts, 0.15 eV (12%) off; O 1s was, on average over 15 shifts, 0.02 eV (1%) off. The oxide's binding energies include this model's interface dipole, and are probably too high: against 18 measurements, such stacks' barriers for electrons in our DFT code's HSE06 were 0.8 eV off on average (25%) with oxidised interfaces and 1.3 eV (42%) with stoichiometric ones, mostly too low. In r²SCAN, in two stacks on Ru, a 4 × 4 mesh of k-points lowered the metal's line by 0.12 to 0.13 eV, which can be most of a metal atom's shift, and six of the oxide's by up to 0.06 eV (6% of a shift of 1 eV). In four stacks, twice the area moved eight of the oxide's lines by −0.07 to +0.12 eV. It raised most those whose hole draws part of an electron into the oxide, as happens where the barrier is low. ", "notes": ["With the defect, F260 lies 1.9 Å from the site of O244, on which it was put; 4 bonds beyond the defect's own atoms have formed or broken, so the changes include a rearrangement of the stack."], "conventions": "A shift is positive where the binding energy is higher, and counts from a layer's mean line in the clean stack: W 4f from that of the electrode and Al 2p and O 1s from that of the amorphous Al₂O₃. A mean line is that of the layer's regular inner atoms, with their mean initial state and the mean screening of up to three of them. In the oxide they are those 3 to 5.5 Å from the metal, which screens them more than it would a thick film, and so unevenly that this zero is uncertain by a few tenths of an eV. A shift's initial-state part is that of the core's Kohn–Sham level in the ground state, and its final-state part is the rest, which comes from how the hole is screened. Each binding energy is calculated as a difference from the same line in a gas, and put on an absolute scale by the measured F 1s at 694.23 eV in HF (as given in Huang, J. Chem. Theory Comput., 20, 7990, 2024), W 4f₇/₂ at 37.92 eV in W(CO)₆ (as given in Chen, Lawrence Berkeley Laboratory preprint LBL-11443, 1980), Al 2p at 79.33 eV in Al(C₅H₇O₂)₃ (as given in Schaaf, Lawrence Berkeley Laboratory preprint LBL-4176, 1975, on an old scale that is probably about 0.2 eV low) and O 1s at 539.9 eV in H₂O (as given in Huang, J. Chem. Theory Comput., 20, 7990, 2024). A shift uses no measured value. Bader charges are our DFT code's, in r²SCAN, without the hole. Atoms keep their numbers in the clean stack. A depth counts from the plane that divides two layers, which an interface's own atoms can lie on either side of. Added atoms follow the last. A change is an atom's binding energy with the defect, less its own in the clean stack. Places in Å count from the defect's centre, with z across the layers.", "mean_lines_of_the_clean_stack": [{"line": "W 4f", "layer": "electrode", "inner_atoms": 16, "of_which_a_hole_counts_in_the_mean": 1, "shift_eV": "the zero", "W 4f₇/₂ binding energy from the Fermi level, eV": {"r²SCAN": 31.12, "LAK": 31.19, "PBEsol": 31.16}, "standard_deviation_of_their_initial_state_shifts_in_PBEsol_eV": 0.02}, {"line": "Al 2p", "layer": "amorphous Al₂O₃", "inner_atoms": 24, "of_which_a_hole_counts_in_the_mean": 3, "shift_eV": "the zero", "Al 2p binding energy from the Fermi level, eV": {"r²SCAN": 75.48, "LAK": 75.54, "PBEsol": 75.42}, "standard_deviation_of_their_initial_state_shifts_in_PBEsol_eV": 0.29, "part of the line that is screening by the other layers, in the continuum model, eV": -0.61}, {"line": "O 1s", "layer": "amorphous Al₂O₃", "inner_atoms": 35, "of_which_a_hole_counts_in_the_mean": 3, "shift_eV": "the zero", "O 1s binding energy from the Fermi level, eV": {"r²SCAN": 532.08, "LAK": 532.12, "PBEsol": 532.11}, "standard_deviation_of_their_initial_state_shifts_in_PBEsol_eV": 0.33, "part of the line that is screening by the other layers, in the continuum model, eV": -0.52}], "the_same_atoms_in_the_clean_stack": [{"atom": "W75", "place": "in the electrode's outer plane at interface 1", "bonds_angstrom": {"O246": 2.036, "O251": 2.128, "O244": 2.22, "W71": 2.661, "W58": 2.767, "W55": 2.858, "W70": 3.14, "W51": 3.228, "W62": 3.254}, "bader_charge": 0.84, "W 4f shift, eV": {"r²SCAN": 0.58, "LAK": 0.58, "PBEsol": 0.56}, "parts_of_PBEsol's_shift_eV": {"initial_state": 0.65, "final_state": -0.09}, "W 4f₇/₂ binding energy from the Fermi level, eV": {"r²SCAN": 31.7, "LAK": 31.77, "PBEsol": 31.72}}, {"atom": "Al141", "place": "3.0 Å into the amorphous Al₂O₃ from the electrode's outer plane at interface 1", "bonds_angstrom": {"O121": 1.719, "O99": 1.736, "O191": 1.762, "O244": 1.788}, "bader_charge": 2.58, "Al 2p shift, eV": {"r²SCAN": -0.5, "LAK": -0.51, "PBEsol": -0.44}, "parts_of_PBEsol's_shift_eV": {"initial_state": -0.46, "final_state": 0.02}, "Al 2p binding energy from the Fermi level, eV": {"r²SCAN": 74.97, "LAK": 75.04, "PBEsol": 74.98}, "its_gain_of_electrons_with_the_hole_in_r²SCAN": 0.01}, {"atom": "O121", "place": "3.3 Å into the amorphous Al₂O₃ from the electrode's outer plane at interface 1", "bonds_angstrom": {"Al141": 1.719, "Al167": 1.799, "Al150": 1.826}, "bond_angles_degrees": [95, 120, 145], "bader_charge": -1.74, "O 1s shift, eV": {"r²SCAN": -0.04, "LAK": 0.0, "PBEsol": -0.06}, "parts_of_PBEsol's_shift_eV": {"initial_state": -0.1, "final_state": 0.04}, "O 1s binding energy from the Fermi level, eV": {"r²SCAN": 532.04, "LAK": 532.12, "PBEsol": 532.05}, "its_gain_of_electrons_with_the_hole_in_r²SCAN": 0.0}], "with_the_defect": [{"place": "1.8 Å into the amorphous Al₂O₃ from the electrode's outer plane at interface 1", "new_bonds_angstrom": {"W72–F260": 2.06, "W79–O246": 2.16, "Al141–O246": 1.91, "Al141–F260": 1.81}, "broken_bonds_angstrom": {"W69–O220": 2.97, "W74–O246": 3.24}, "atoms_with_a_hole": [{"atom": "F260", "which": "added", "place": "1.8 Å into the amorphous Al₂O₃ from the electrode's outer plane at interface 1", "bonds_angstrom": {"Al141": 1.811, "W72": 2.061}, "bond_angles_degrees": [126], "bader_charge": -0.86, "F 1s binding energy from the Fermi level, eV": {"r²SCAN": 685.63, "LAK": 685.68, "PBEsol": 685.66}, "its_gain_of_electrons_with_the_hole_in_r²SCAN": -0.02}, {"atom": "W75", "which": "3.6 Å from the defect's centre", "place": "in the electrode's outer plane at interface 1", "bonds_angstrom": {"O251": 2.181, "O246": 2.263, "W68": 2.653, "W79": 2.693, "W71": 2.705, "W55": 2.719, "W58": 2.745, "W74": 2.905, "W72": 3.105, "W51": 3.148, "W62": 3.186, "W70": 3.214}, "bader_charge": 0.46, "W 4f shift, eV": {"r²SCAN": 0.1, "LAK": 0.06, "PBEsol": 0.14}, "parts_of_PBEsol's_shift_eV": {"initial_state": 0.27, "final_state": -0.13}, "W 4f₇/₂ binding energy from the Fermi level, eV": {"r²SCAN": 31.22, "LAK": 31.25, "PBEsol": 31.3}, "change_eV": {"r²SCAN": -0.48, "LAK": -0.52, "PBEsol": -0.42}, "parts_of_PBEsol's_change_eV": {"initial_state": -0.37, "final_state": -0.05}}, {"atom": "Al141", "which": "bonded to the added F", "place": "3.0 Å into the amorphous Al₂O₃ from the electrode's outer plane at interface 1", "bonds_angstrom": {"O121": 1.752, "O191": 1.809, "F260": 1.811, "O99": 1.817, "O246": 1.908}, "bader_charge": 2.59, "Al 2p shift, eV": {"r²SCAN": -0.47, "LAK": -0.46, "PBEsol": -0.41}, "parts_of_PBEsol's_shift_eV": {"initial_state": -0.46, "final_state": 0.05}, "Al 2p binding energy from the Fermi level, eV": {"r²SCAN": 75.01, "LAK": 75.08, "PBEsol": 75.02}, "its_gain_of_electrons_with_the_hole_in_r²SCAN": 0.02, "change_eV": {"r²SCAN": 0.04, "LAK": 0.05, "PBEsol": 0.03}, "parts_of_PBEsol's_change_eV": {"initial_state": -0.01, "final_state": 0.04}}, {"atom": "O121", "which": "2.4 Å from the defect's centre", "place": "3.4 Å into the amorphous Al₂O₃ from the electrode's outer plane at interface 1", "bonds_angstrom": {"Al141": 1.752, "Al150": 1.792, "Al167": 1.803}, "bond_angles_degrees": [96, 129, 135], "bader_charge": -1.72, "O 1s shift, eV": {"r²SCAN": -0.53, "LAK": -0.51, "PBEsol": -0.47}, "parts_of_PBEsol's_shift_eV": {"initial_state": -0.61, "final_state": 0.14}, "O 1s binding energy from the Fermi level, eV": {"r²SCAN": 531.55, "LAK": 531.61, "PBEsol": 531.64}, "its_gain_of_electrons_with_the_hole_in_r²SCAN": 0.0, "change_eV": {"r²SCAN": -0.49, "LAK": -0.51, "PBEsol": -0.41}, "parts_of_PBEsol's_change_eV": {"initial_state": -0.51, "final_state": 0.1}}], "near_atoms_angstrom": {"F260": [0.0, 0.0, 0.0], "Al141": [1.3, 0.26, 1.24], "W72": [0.29, -0.33, -2.01], "O121": [0.94, -1.41, 1.65], "O99": [0.19, 1.61, 1.72], "Al153": [-1.49, 1.52, 1.23], "O225": [-1.64, 2.0, -0.46], "O226": [-2.24, -0.05, 1.55], "O246": [2.72, 0.22, -0.03], "O248": [-0.68, -2.67, -0.24], "Al167": [-0.52, -2.45, 1.55], "W73": [-2.31, 0.4, -1.9], "W68": [0.08, 2.49, -1.81], "O251": [1.58, 2.89, -0.23], "Al219": [-3.19, -0.94, 0.33], "W76": [0.52, -2.94, -1.77], "W79": [2.85, -0.98, -1.82], "W75": [2.62, 1.7, -1.73]}, "PBEsol's initial-state changes of the near atoms' lines, with no hole, eV": {"Al141 2p": -0.01, "W72 4f": -0.22, "O121 1s": -0.51, "O99 1s": -0.3, "Al153 2p": 0.12, "O225 1s": 0.0, "O226 1s": -0.1, "O246 1s": 0.47, "O248 1s": 0.02, "Al167 2p": -0.13, "W73 4f": 0.07, "W68 4f": 0.0, "O251 1s": -0.05, "Al219 2p": 0.26, "W76 4f": 0.09, "W79 4f": 0.17}}], "agreement_of_the_functionals_on_the_changes": {"margin": 0.1, "all methods": {"on_each_atom's_sign": {"agree": 2, "disagree": 0, "too_close_to_tell": 1}, "on_each_pair's_order": {"agree": 2, "disagree": 0, "too_close_to_tell": 1}}, "LAK against r²SCAN": {"on_each_atom's_sign": {"agree": 2, "disagree": 0, "too_close_to_tell": 1}, "on_each_pair's_order": {"agree": 2, "disagree": 0, "too_close_to_tell": 1}, "mean_difference": -0.0167, "mean_absolute_difference_as_percent_of_the_mean_size": 6.9, "mean_absolute_difference_in_changes_between_atoms_as_percent_of_their_mean_size": 9.4}, "PBEsol against r²SCAN": {"on_each_atom's_sign": {"agree": 2, "disagree": 0, "too_close_to_tell": 1}, "on_each_pair's_order": {"agree": 2, "disagree": 0, "too_close_to_tell": 1}, "mean_difference": 0.0433, "mean_absolute_difference_as_percent_of_the_mean_size": 14.9, "mean_absolute_difference_in_changes_between_atoms_as_percent_of_their_mean_size": 17.0}}, "median minutes for one hole on 32 CPUs, with each functional starting from the last one's orbitals": {"PBEsol": 11.3, "r²SCAN": 6.3, "LAK": 9.6}, "run_times": ["single points of the ground state in VASP, in PBEsol, then r²SCAN, then LAK, 2 runs (259 atoms): 1,654 to 1,921 s each on 32 vCPUs (AMD EPYC).", "single points with a core hole in VASP, in PBEsol, then r²SCAN, then LAK, 14 runs (259 atoms): 983 to 2,032 s each on 32 vCPUs (AMD EPYC, Intel Xeon)."]}